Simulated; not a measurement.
{"formula": "SbTeSe", "space_group": "C2/m", "property": "electric field gradients and quadrupole couplings", "method": {"name": "r²SCAN+rVV10", "program": "dft", "known_error": "These runs use's own PAW data, which differ from the ground state's."}, "notes": ["The gradients are for atoms at rest. Vzz is the tensor's principal value of largest size. A coupling is the size of eQVzz/h, for the isotope's tabulated quadrupole moment Q (Stone, IAEA, INDC(NDS)-0833, 2021).", "Spin–orbit coupling is left out, which can move the gradients at and beside Sb and Te. In our tests it moved some heavy elements' by next to nothing, and Bi's in Bi₂Se₃ by over half."], "caution": "Some of these results are doubtful; see the notes after them.", "structure": {"cell": {"a": 14.282, "b": 4.186, "c": 6.737, "beta": 114.72}, "sites": [["Sb", "4i", 0.2295, 0, 0.2387], ["Te", "4i", 0.4181, 0, 0.0624], ["Se", "4i", 0.1349, 0, 0.4889]], "relaxed_in": "r²SCAN+rVV10", "starting_structure": "a calculated one from the Alexandria database"}, "values": {"sites": {"Sb": {"Vzz_1e21_V_per_m2": -16.7, "asymmetry": 0.16, "Vzz_axis": "towards a neighbouring Se", "isotope": "121Sb", "quadrupole_coupling_size_MHz": 220, "highest_NQR_line_MHz": 65.6}, "Te": {"Vzz_1e21_V_per_m2": 54.6, "asymmetry": 0.04}, "Se": {"Vzz_1e21_V_per_m2": 24.5, "asymmetry": 0.08}}}, "ground_state": {"method": "r²SCAN+rVV10", "program": "dft", "energy_above_hull_meV_per_atom": 48, "magnetic_order": "none"}, "notes_on_the_results": {"notes": ["By Löwdin's projections in the DFT code, Sb's p orbital along the axis of Vzz holds 0.94 electrons, and the two across it 0.88 each on average. These counts move charge from anions to cations, so they compare only between sites with like neighbours, and to about 0.03 electron. In our tests an imbalance of under 0.2 electron followed the gradient poorly.", "At Te and Se, a coarser mesh of k-points may change the gradient by up to a quarter, or by 0.04 × 10²¹ V/m² where it is small.", "The remaining notes are on the crystal's structure and ground state.", "The ground state's bands, in r²SCAN+rVV10, touch or overlap only slightly, and that functional can close a real gap."]}, "run_times": {"this_property": ["r²SCAN+rVV10 single point with electric field gradients (6 atoms, 2,304 k-points): 47 s on 16 vCPUs (Intel Xeon).", "r²SCAN+rVV10 single point with electric field gradients on a coarser k-mesh as a check (6 atoms, 1,080 k-points): 2.0 min on 4 vCPUs (Intel Xeon).", "r²SCAN+rVV10 single point (6 atoms, 192 k-points): 22 s on 4 vCPUs (AMD EPYC).", "Together these used 22 vCPU-minutes."]}}